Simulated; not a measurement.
{"formula": "Ca12Al14O33", "space_group": "I-4", "property": "the band gap in LAK, TASK, mTASK or HLE17, semilocal stand-ins for a hybrid", "method": {"name": "a meta-GGA made for gaps, starting from the crystal as relaxed in r²SCAN", "program": "VASP 6.6.1", "settings": {"functional": "TASK"}, "run_in": "TASK", "in_general": "Each meta-GGA is self-consistent on the ground state's structure and magnetic order, without spin–orbit coupling. Against measured gaps, our mean signed errors for s–p semiconductors and for insulators over 4.5 eV were: TASK +0.1 and −0.5 eV, mTASK +0.4 and +0.5, LAK −0.2 and −2.4, HLE17 −0.3 and −1.7, and r²SCAN −0.6 and −2.5. All were low for oxides with empty d shells, and TASK averaged −0.7 in oxides and fluorides. VASP gives the levels, and our own scripts find the band edges. Any check in GPAW calls Libxc through a wrapper of our own for LAK and HLE17, and makes some of its PAW files afresh.", "caveats": ["The real crystal has an extra oxide ion in a sixth of its cages, at random. This is an ordered model of it."]}, "structure": {"cell": {"a": 12.002, "c": 11.903}, "sites": [["Ca", "4e", 0, 0, 0.3213], ["Ca", "4f", 0, 0.5, 0.5144], ["Ca", "8g", 0.1113, 0.2468, 0.1227], ["Ca", "8g", 0.1352, 0.7543, 0.6232], ["Al", "2a", 0, 0, 0], ["Al", "2c", 0, 0.5, 0.25], ["Al", "8g", 0.0165, 0.7692, 0.8567], ["Al", "8g", 0.0181, 0.7304, 0.3925], ["Al", "8g", 0.1259, 0.2504, 0.6256], ["O", "2b", 0, 0, 0.5], ["O", "8g", 0.0353, 0.192, 0.7232], ["O", "8g", 0.0373, 0.308, 0.5249], ["O", "8g", 0.058, 0.5972, 0.3411], ["O", "8g", 0.0594, 0.8932, 0.9207], ["O", "8g", 0.0675, 0.3181, 0.9364], ["O", "8g", 0.0691, 0.1938, 0.3068], ["O", "8g", 0.1473, 0.7114, 0.816], ["O", "8g", 0.1534, 0.7797, 0.4273]], "relaxed_in": "r²SCAN", "starting_structure": "a calculated one from the Alexandria database"}, "values": {"band_gap_in_TASK_in_eV": 4.18, "excess_of_the_least_direct_gap_over_the_band_gap_in_TASK_in_eV": 0}, "notes_on_the_results": {"notes": ["Band gap in TASK, by VASP, on the structure that r²SCAN gave: 4.18 eV, direct, at Γ.", "Band gap in r²SCAN itself, by our DFT code in the ground state: 2.26 eV, direct, at Γ."]}, "run_times": {"this_calculation": ["VASP, TASK ground state and band-edge search (59 atoms, 16 k-points): 25 min on 16 vCPUs (AMD EPYC)."]}}